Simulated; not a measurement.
{"film": "amorphous In–Ga–Zn oxide (In:Ga:Zn = 4:2:3)", "defect": "one added H", "method": "Plane-wave PAW DFT in VASP 6.6.1, with the potentials In_d, Ga_d_GW, Zn, O and H, at 450 eV, in a periodic amorphous cell of about 72 metal atoms, made self-consistent at the one k-point (¼, ¼, ¼). Each run begins with a rough one in PBEsol, which in a charged cell gives a BRMIX warning, as it starts from neutral atoms. Every run is a single point at a structure that r²SCAN relaxed in our DFT code, in a cell that a learned potential had quenched. A defect's structure is a minimum from a search about one site. It needn't be the lowest there, nor its charge the stable one. The cell has one defect for about 100 O, and a uniform background cancels any charge. Its O are matched to the perfect film's by the least movement, which also names any vacant site, and a distance from the defect is from the nearest of that site and its H. r²SCAN and LAK are meta-GGAs, and HSE06 is a screened hybrid. A shift is a core electron's binding energy, as XPS sees it, less its element's mean in the perfect cell. An initial-state shift has no hole, and is that of the depth of r²SCAN's 1s level, for the metals too. A shift with the hole comes from the cost in total energy of taking an electron from one atom's O 1s, In 3d, Ga 2p or Zn 2p shell and out of the cell, while the valence electrons relax, without spin, and the atoms and the other core electrons are held. That cost less the 1s level's depth is set against its mean over eight O, or two atoms of that metal, drawn at random from the perfect cell, and the difference is added to the initial-state shift. A defect's cell is aligned with the perfect one on the levels of the half of the atoms that lie furthest from the defect. The atoms described are any hydroxyl's O, the nearest metal to any H on metal and, where electrons are trapped, the nearby metal or pair of metals whose spheres gain most s electrons in r²SCAN. Beside an H, those must also match the metals that hold the electrons in our DFT code. If that leaves no O or no metal, the most changed one is added, which is that within 4 Å whose 1s level the defect moves most, up or down. In, Ga and Zn count as bonded to O within 2.65, 2.35 and 2.5 Å, and to H within 2.45, 2.2 and 2.25, and H to O within 1.3.", "film's_making": "The film is modelled by 6 cubic, periodic and stoichiometric cells of 168 atoms, with no surface and no hydrogen of their own. A learned potential cooled each from a melt, at 10 K/ps from 1,900 to 700 K, at no pressure. 2 more of this film's cells were dropped for beginning to crystallise. r²SCAN relaxed the cells to zero pressure, though a cube keeps a shear stress of about 1 GPa, and aged them: it put a vacancy (neutral, and +2) or a proton at each O, or a hydride beside each metal atom, relaxed, undid that and relaxed again, and kept any form that was over 0.04 eV lower with no O–O or metal–metal bond. A wider search can still find lower ones. A sputtered or ALD film isn't made so, and its structure may differ.", "known_errors": "An initial-state shift can have the wrong sign beside a defect: in our first 450 or so defects, r²SCAN's hole added 0.4 to 1.0 eV at a hydroxyl, and took 0.3 to 1.0 eV from a metal with trapped electrons, 0.2 ± 0.1 from a hydride's metal and 0.1 ± 0.2 from an O beside a vacancy. Beside a charged defect that was alone, with no free carriers, the shifts would be roughly 0.2 eV higher for each positive charge and lower for each negative one, which can be 100% of them, and that isn't added. The few drawn atoms leave the zero of the shifts with a hole unsure by about 0.04 eV, or 8% of a shift of 0.5 eV. In five defects' cells, a cutoff of 600 eV or four k-points moved r²SCAN's shifts by at most 0.01 eV, or 2% of their mean size. Between gases, such shifts were within about 5% of those of PySCF with all electrons, though each metal had only two or three gases. No larger cell was tried, and no second code has repeated a film.", "lab_check": "Against hydroxyls' measured O 1s shifts in eight crystalline hydroxides and oxyhydroxides, r²SCAN's were 14% (0.16 eV) off on average, mostly too small, which passes our bar of 25%. LAK's and HSE06's were 12% off. In amorphous InGaZnO₄, ZnGa₂O₄ and ZnAl₂O₄, seven separations of O 1s from a metal's line, less the same in that metal's own oxide, were 92% (0.23 eV) off in r²SCAN, which misses that bar, though the sources themselves scatter by 0.1 to 0.3 eV. The shifts of metal–metal bonds in GaSe and InSe had the right sign and were 33% too small, but are too few for a test. No shift at a vacancy or a hydride was checked.", "series": "XPS shifts: added H atoms in amorphous In–Ga–Zn oxide (In:Ga:Zn = 4:2:3)", "cell": {"name": "cell 2, site 113", "atoms_with_no_defect": "In32 Ga16 Zn24 O96", "side_Å": 12.93, "film's_density_g/cm³": 6.04}, "charge": "−1", "hydrogen_is": "H on metal", "atoms_within_4_Å_of_the_defect_or_described_below,_by_their_numbers_in_this_cell,_xyz_in_Å": "H 168: 0.00 0.00 0.00; In 15: 0.04 -1.80 -0.46; In 14: -0.18 1.03 -1.84; O 95: -1.13 2.13 -0.40; O 113: 0.25 -0.90 -2.46; O 110: -0.20 -2.15 1.66; O 87: 2.20 -1.73 -0.46; In 17: 0.52 -0.63 2.84; O 142: -2.20 -1.86 -0.74; O 108: 0.51 1.47 2.61; O 109: 1.89 1.66 -1.80; Zn 48: 0.06 3.32 0.38; Ga 37: -3.47 -0.89 0.12; O 136: 3.30 1.12 0.94; O 97: -3.03 -1.05 1.90; In 9: 3.64 -0.93 0.82; O 101: 2.52 -1.42 2.60; O 88: -1.95 1.12 -3.20; Zn 69: -2.98 2.51 -0.40; Ga 45: -1.03 2.43 2.95; O 122: -3.86 0.77 -0.65", "about_this_form": ["This form came from a search for H on metal, which usually isn't the lowest at this charge: in r²SCAN a hydroxyl beside a metal–metal bond is often lower."], "atoms": [{"line": "O 1s of atom 95", "is": "the most changed O within 4 Å", "neighbours_(and_how_many_O_each_metal_has)": "Zn at 1.86 Å (4 O), Zn at 1.88 Å (4 O), In at 2.05 Å (5 O)", "from_the_defect_Å": 2.45, "in_the_perfect_film": "Zn at 1.89 Å (4 O), Zn at 1.94 Å (4 O), In at 2.04 Å (5 O)", "moved_from_there_Å": 0.33, "initial-state_shift_in_r²SCAN_eV": -0.6, "of_which_the_change_from_the_perfect_film_eV": -0.41, "shift_with_the_hole_eV": {"r²SCAN": -0.63, "LAK": -0.67, "HSE06": -0.68}}, {"line": "In 3d of atom 15", "is": "the nearest metal to an H on metal", "neighbours": "O at 2.16, 2.17, 2.20, 2.25 and 2.26 Å; H at 1.86 Å; nearest metal In at 3.16 Å", "from_the_defect_Å": 1.86, "in_the_perfect_film": "O at 2.07, 2.10, 2.14, 2.18 and 2.23 Å; nearest metal Ga at 3.13 Å", "moved_from_there_Å": 0.21, "initial-state_shift_in_r²SCAN_eV": -0.32, "of_which_the_change_from_the_perfect_film_eV": -0.32, "shift_with_the_hole_eV": {"r²SCAN": -0.42, "LAK": -0.44, "HSE06": -0.46}}], "other_atoms_within_4_Å": {"columns": "the atom (and its neighbours), its distance from the defect in Å, its initial-state shift in r²SCAN, and the change in that from the perfect film, in eV", "rows": ["In 14 (5 O and 1 H, was 5 O) 2.12 -0.43 -0.11", "O 113 (In3) 2.63 -0.67 -0.39", "O 110 (In3) 2.73 -0.25 0.00", "O 87 (In2Ga) 2.84 -0.54 -0.18", "In 17 (5 O) 2.96 0.17 0.05", "O 142 (InGaZn) 2.97 -0.11 -0.03", "O 108 (In2Ga) 3.04 0.38 -0.03", "O 109 (In3) 3.10 -0.73 -0.13", "Zn 48 (4 O) 3.34 0.18 -0.07", "Ga 37 (4 O) 3.58 0.01 -0.01", "O 136 (In3) 3.61 -0.31 0.02", "O 97 (InGa2) 3.72 0.11 -0.12", "In 9 (5 O) 3.85 -0.16 -0.06", "O 101 (In2Zn2) 3.89 0.15 -0.04", "O 88 (In2Ga) 3.91 -0.49 -0.10", "Zn 69 (4 O) 3.91 0.00 -0.17", "Ga 45 (4 O) 3.96 0.29 -0.06", "O 122 (In2GaZn) 3.98 0.34 0.05"]}, "initial-state_shifts_in_r²SCAN_of_the_cell's_96_O": {"mean_change_from_the_perfect_film_of_the_12_within_4_Å_eV": -0.11, "greatest_eV": {"here": 0.96, "at_the_same_sites_in_the_perfect_film": 0.83}, "number_over_+0.8_eV": {"here": 2, "at_the_same_sites_in_the_perfect_film": 1}}, "rough_addition_to_the_shifts_beside_the_defect_if_it_were_alone,_with_no_background_or_free_carriers,_as_a_point_charge_in_the_film's_calculated_static_permittivity_eV": -0.2, "mean_seconds_for_one_hole_on_16_vCPUs,_with_the_last_two_starting_from_r²SCAN's_orbitals": {"the start in PBEsol": 302, "r²SCAN": 512, "LAK": 574, "HSE06": 3215}, "run_times": ["r²SCAN ground state, with core levels and field gradients, in VASP, 2 runs (168 to 169 atoms): 508 to 581 s each on 16 vCPUs (Intel Xeon).", "single points with a core hole in r²SCAN, then LAK, then HSE06, in VASP, 2 runs (169 atoms): 4,285 to 4,926 s each on 16 vCPUs (AMD EPYC, Intel Xeon).", "LAK ground state, with core levels and field gradients, in VASP (169 atoms): 792 s on 16 vCPUs (Intel Xeon).", "HSE06 ground state, with core levels and field gradients, in VASP (169 atoms): 3,162 s on 16 vCPUs (AMD EPYC)."]}